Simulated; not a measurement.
{"material": "amorphous SiO₂/largely crystalline HfO₂ with an oxide layer of 50% Lu and 50% Ti", "family": "dipole layers between amorphous silica and largely crystalline hafnia", "design": {"dopant": "Lu", "codopant": "Ti", "share": 50}, "added_cations_1e14_per_cm2": {"Lu": 3.63, "Ti": 3.63}, "method": "Learned potentials made this structure. NEP89 quenched the two films, and PET-MAD relaxed them, and then, with every mass set to 25 u, melted the middle of the stack at 5000 K, held it at 3200 K for 4.5 ps, cooled it to 1400 K in 9 ps and then to 100 K, and relaxed it. r²SCAN at 500 eV (PAW, Γ point, dipole correction) then relaxed it for up to 12 steps, towards 0.12 eV/Å. Atoms tagged 0 stayed where the potentials put them, and those tagged 2 moved as one body. The undoped stacks' and crystalline oxides' values were calculated beforehand in the DFT code, with the same PAW files. A threshold shift is the vacuum step of a blank, which is the same stack with a layer of HfO₂, less this stack's.", "check_against_measurements": "This method missed its check: for six elements, differences between mean shifts were 0.32 V off, where 0.25 was allowed and predicting no change gives 0.44. That supports a large change's direction, and not its size. The other quantities are unchecked. No measured shift was compared for Lu. Measured with Ti alone, in other stacks: about +0.25 V for 1 nm of its oxide (Maeng et al., Applied Physics Letters 96, 082905, 2010).", "limits": "There is no silicon channel, gate metal or fixed charge, and the layer was put at the interface by hand. The potentials have no explicit long-range electrostatics. PET-MAD's energies favour large dipoles more than r²SCAN's do, so it probably exaggerates differences between layers. The slab's free faces can set its gap. The melt's height is fixed by an assumed volume for each oxide, which the added thickness mostly repeats.", "note": "This is one small glass. Its step scatters from glass to glass by 0.6 to 1.2 V, depending on the layer, so only the mean of many is a prediction. A state's shares are as the DFT code divides it among the atoms, and another division would give other shares.", "zero_of_the_shifts": "The blank only adds HfO₂ to HfO₂, which should shift nothing, yet its vacuum step lies 0.26 ± 0.05 V from that of the stack with no layer, for an unknown cause. So the zero of these shifts is unsure by about that much, and those from the blank were mostly more negative than the measured ones. This layer's mean shift is negative from the blank and positive from the stack with no layer, so the calculation doesn't show which way it moves a threshold.", "threshold_shift_of_all_cells_V": {"mean": -0.128, "standard_error": 0.069, "cells": 127, "mean_from_the_stack_with_no_layer": 0.135}, "r2SCAN": {"vacuum_step_hafnia_less_silica_eV": -1.483, "slab_gap_eV": 3.26, "highest_filled_state_shares": {"O": 0.9, "Si": 0.01, "Hf": 0.01, "Ti": 0.01, "Lu": 0.07}, "lowest_empty_state_shares": {"O": 0.19, "Si": 0.01, "Hf": 0.03, "Ti": 0.77, "Lu": 0.0}, "threshold_shift_V": 0.193, "largest_force_left_eV_per_angstrom": 0.077, "dopants": {"Lu": {"effective_coordination_number": 4.99, "oxygen_bond_angstrom": 2.185, "share_of_its_oxygens_on_Si": 0.42, "share_of_its_oxygens_on_Hf": 0.53}, "Ti": {"effective_coordination_number": 4.02, "oxygen_bond_angstrom": 1.847, "share_of_its_oxygens_on_Si": 0.33, "share_of_its_oxygens_on_Hf": 0.47}}, "Si_O_Si_bridges": 41, "oxygens_on_one_Si": 14, "O_O_bonds": 0}, "structure_from_the_learned_potentials": {"cell_angstrom": [10.5, 10.5, 29.0], "elements": "O Si O Si O O O Si Si Si Si O O O O O O O Si O O O O O O O O Si Si O O O Si Si Si Si O O O O O Si O Si Si O O Si O O O Si Si Si O O Si O O O O O O O O O O Si Si O O Si O O O Hf Hf O O O O Hf Hf O O Hf O O O Hf Hf O Hf O O O O O O Hf Hf Hf O Hf Hf O O O O O O O O O Hf Hf Hf O O O O Hf Hf O O O Hf O O Hf O Hf Hf O Hf O O O O Hf O O O O O O O O Ti O O O Lu Ti Ti O O O Lu O Lu Ti O O O Lu", "tags": "0001110010001000011100110010001011000011000011100001111111001111101111101221112211222212211111211122221112111111111222212222221111212121221222221111111111111111111111", "positions_angstrom": [[5.39, 8.342, 5.799], [2.246, 3.444, 5.882], [2.34, 6.485, 7.867], [3.876, 7.932, 11.078], [9.114, 5.243, 10.652], [2.198, 0.086, 16.739], [1.194, 2.421, 5.165], [0.856, 8.887, 6.381], [7.801, 4.508, 10.067], [4.861, 2.137, 6.497], [2.404, 6.354, 6.238], [0.125, 1.775, 7.49], [0.704, 8.41, 12.15], [1.341, 10.381, 5.944], [5.27, 7.155, 8.114], [6.27, 3.005, 6.509], [5.158, 4.375, 8.357], [3.407, 3.734, 10.11], [1.955, 8.71, 13.163], [1.487, 2.002, 15.093], [3.773, 2.955, 5.59], [7.704, 4.504, 8.393], [9.928, 0.309, 12.413], [5.149, 4.257, 12.788], [3.962, 6.274, 5.869], [1.108, 8.76, 7.979], [2.671, 7.865, 10.0], [6.443, 4.4, 7.362], [5.823, 9.786, 6.412], [7.312, 9.922, 5.823], [7.474, 0.366, 10.313], [1.628, 7.661, 5.643], [5.705, 5.588, 12.147], [6.855, 1.767, 10.918], [0.986, 2.712, 8.47], [5.941, 8.342, 8.97], [6.418, 5.698, 6.37], [5.719, 9.681, 8.041], [5.153, 8.604, 10.349], [9.632, 9.336, 10.275], [4.353, 1.982, 8.048], [0.433, 1.247, 5.987], [5.031, 0.62, 5.939], [8.786, 10.09, 6.376], [9.901, 9.304, 11.859], [4.46, 6.568, 11.739], [6.615, 9.912, 14.932], [1.553, 7.498, 8.88], [9.752, 8.802, 6.113], [9.444, 0.815, 5.524], [1.853, 4.984, 5.547], [2.174, 3.108, 10.99], [0.154, 5.084, 10.202], [2.226, 3.941, 18.749], [1.524, 10.029, 14.043], [3.306, 8.857, 12.288], [6.262, 5.965, 15.041], [5.482, 2.272, 10.25], [0.121, 3.906, 9.117], [8.699, 10.322, 7.992], [7.518, 8.34, 9.289], [6.578, 5.319, 10.788], [2.64, 2.349, 12.316], [0.467, 6.574, 9.632], [1.554, 2.051, 9.853], [2.088, 3.343, 7.481], [1.21, 4.441, 11.278], [8.316, 9.765, 9.445], [4.568, 3.108, 9.2], [7.894, 2.967, 10.594], [6.532, 1.506, 12.496], [5.295, 6.881, 6.512], [8.6, 8.709, 12.743], [7.772, 0.593, 23.831], [7.444, 9.343, 22.018], [5.676, 0.197, 16.442], [1.279, 8.984, 15.918], [2.64, 5.141, 17.718], [10.213, 0.598, 23.78], [4.916, 9.349, 21.821], [0.708, 7.43, 20.221], [7.228, 9.37, 19.31], [1.082, 4.093, 22.306], [2.522, 4.091, 23.833], [4.963, 7.597, 23.78], [8.918, 5.843, 23.406], [10.384, 9.295, 17.528], [7.772, 4.093, 23.835], [2.195, 2.342, 22.018], [8.406, 2.268, 19.934], [7.76, 3.821, 17.139], [3.491, 3.488, 19.659], [8.888, 7.491, 17.193], [6.526, 0.708, 20.202], [2.522, 0.592, 23.832], [7.733, 9.257, 17.354], [6.506, 4.526, 15.736], [2.394, 7.633, 16.827], [7.444, 2.344, 22.019], [3.667, 5.842, 23.407], [3.668, 9.341, 23.406], [6.332, 4.094, 22.308], [2.163, 9.132, 19.021], [9.691, 5.796, 19.672], [0.029, 9.304, 19.634], [2.194, 9.343, 22.018], [3.764, 0.495, 20.044], [6.133, 7.98, 20.206], [0.054, 6.519, 17.904], [1.243, 4.894, 14.725], [8.901, 0.158, 19.428], [6.679, 3.126, 19.157], [9.113, 2.477, 18.11], [4.235, 1.596, 17.733], [4.947, 2.139, 19.572], [1.081, 0.593, 22.307], [8.918, 2.343, 23.408], [10.213, 4.098, 23.777], [10.167, 2.35, 21.822], [8.859, 4.129, 20.298], [7.773, 7.592, 23.832], [1.082, 7.593, 22.304], [8.918, 9.342, 23.407], [2.522, 7.591, 23.831], [10.166, 9.352, 21.821], [10.166, 5.852, 21.821], [4.257, 8.916, 19.863], [2.062, 7.656, 14.368], [5.341, 9.572, 18.245], [2.033, 6.913, 18.647], [2.194, 5.841, 22.018], [2.344, 0.687, 18.66], [6.332, 7.593, 22.306], [0.908, 0.608, 20.102], [6.331, 0.592, 22.306], [7.04, 1.584, 16.75], [7.445, 5.842, 22.02], [10.213, 7.598, 23.777], [8.81, 7.915, 19.372], [3.667, 2.342, 23.408], [4.917, 2.348, 21.824], [4.962, 4.097, 23.779], [4.963, 0.594, 23.779], [4.916, 5.851, 21.823], [4.825, 6.533, 15.277], [8.209, 5.625, 18.035], [10.123, 2.808, 13.287], [1.82, 2.604, 17.88], [0.382, 1.287, 13.886], [9.519, 0.657, 15.005], [3.631, 3.564, 15.321], [1.068, 4.639, 19.71], [7.892, 0.223, 13.582], [3.017, 2.102, 16.103], [10.186, 4.323, 14.348], [4.327, 1.064, 15.162], [9.426, 5.87, 13.514], [9.832, 7.986, 15.347], [2.904, 5.822, 15.577], [6.667, 6.235, 13.393], [4.425, 2.487, 13.442], [8.645, 7.29, 14.046], [9.207, 3.955, 15.833], [7.55, 6.912, 15.59], [3.599, 7.104, 19.762], [8.984, 0.6, 17.067]]}, "structure_after_r2SCAN": {"cell_angstrom": [10.5, 10.5, 29.0], "elements": "O Si O Si O O O Si Si Si Si O O O O O O O Si O O O O O O O O Si Si O O O Si Si Si Si O O O O O Si O Si Si O O Si O O O Si Si Si O O Si O O O O O O O O O O Si Si O O Si O O O Hf Hf O O O O Hf Hf O O Hf O O O Hf Hf O Hf O O O O O O Hf Hf Hf O Hf Hf O O O O O O O O O Hf Hf Hf O O O O Hf Hf O O O Hf O O Hf O Hf Hf O Hf O O O O Hf O O O O O O O O Ti O O O Lu Ti Ti O O O Lu O Lu Ti O O O Lu", "tags": "0001110010001000011100110010001011000011000011100001111111001111101111101221112211222212211111211122221112111111111222212222221111212121221222221111111111111111111111", "positions_angstrom": [[5.39, 8.342, 5.799], [2.246, 3.444, 5.882], [2.34, 6.485, 7.867], [3.884, 7.947, 11.05], [9.122, 5.246, 10.644], [2.258, 0.067, 16.626], [1.194, 2.421, 5.165], [0.856, 8.887, 6.381], [7.814, 4.519, 10.051], [4.861, 2.137, 6.497], [2.404, 6.354, 6.238], [0.125, 1.775, 7.49], [0.751, 8.391, 12.077], [1.341, 10.381, 5.944], [5.27, 7.155, 8.114], [6.27, 3.005, 6.509], [5.158, 4.375, 8.357], [3.412, 3.725, 10.102], [1.986, 8.706, 13.098], [1.48, 2.001, 15.029], [3.773, 2.955, 5.59], [7.704, 4.504, 8.393], [9.992, 0.297, 12.313], [5.142, 4.271, 12.713], [3.962, 6.274, 5.869], [1.108, 8.76, 7.979], [2.682, 7.877, 9.978], [6.443, 4.4, 7.362], [5.823, 9.786, 6.412], [7.312, 9.922, 5.823], [7.512, 0.359, 10.331], [1.628, 7.661, 5.643], [5.703, 5.601, 12.085], [6.878, 1.777, 10.887], [0.986, 2.712, 8.47], [5.941, 8.342, 8.97], [6.418, 5.698, 6.37], [5.719, 9.681, 8.041], [5.165, 8.624, 10.344], [9.667, 9.3, 10.21], [4.353, 1.982, 8.048], [0.433, 1.247, 5.987], [5.031, 0.62, 5.939], [8.786, 10.09, 6.376], [9.95, 9.284, 11.787], [4.453, 6.573, 11.689], [6.627, 9.905, 14.797], [1.553, 7.498, 8.88], [9.752, 8.802, 6.113], [9.444, 0.815, 5.524], [1.853, 4.984, 5.547], [2.172, 3.106, 10.972], [0.163, 5.084, 10.201], [2.226, 3.928, 18.621], [1.54, 10.015, 13.975], [3.344, 8.898, 12.249], [6.277, 5.974, 14.956], [5.491, 2.256, 10.232], [0.121, 3.906, 9.117], [8.699, 10.322, 7.992], [7.516, 8.336, 9.287], [6.582, 5.338, 10.736], [2.633, 2.328, 12.287], [0.472, 6.572, 9.628], [1.554, 2.046, 9.845], [2.088, 3.343, 7.481], [1.22, 4.441, 11.273], [8.329, 9.751, 9.436], [4.573, 3.104, 9.194], [7.909, 2.975, 10.564], [6.551, 1.544, 12.467], [5.295, 6.881, 6.512], [8.641, 8.702, 12.655], [7.776, 0.6, 23.692], [7.448, 9.35, 21.878], [5.695, 0.19, 16.313], [1.312, 8.977, 15.838], [2.658, 5.125, 17.599], [10.217, 0.605, 23.641], [4.919, 9.356, 21.682], [0.721, 7.432, 20.093], [7.248, 9.382, 19.192], [1.086, 4.1, 22.167], [2.525, 4.099, 23.694], [4.966, 7.605, 23.64], [8.922, 5.85, 23.267], [10.404, 9.329, 17.406], [7.776, 4.1, 23.696], [2.199, 2.35, 21.879], [8.433, 2.275, 19.815], [7.752, 3.826, 17.043], [3.482, 3.458, 19.53], [8.892, 7.499, 17.077], [6.538, 0.72, 20.066], [2.526, 0.599, 23.693], [7.753, 9.275, 17.235], [6.511, 4.528, 15.631], [2.416, 7.613, 16.724], [7.448, 2.351, 21.88], [3.67, 5.849, 23.268], [3.671, 9.348, 23.267], [6.336, 4.102, 22.168], [2.168, 9.135, 18.896], [9.689, 5.804, 19.545], [0.045, 9.312, 19.504], [2.198, 9.35, 21.879], [3.794, 0.494, 19.909], [6.145, 7.994, 20.072], [0.063, 6.543, 17.786], [1.225, 4.874, 14.657], [8.92, 0.165, 19.323], [6.696, 3.138, 19.018], [9.122, 2.485, 17.989], [4.259, 1.608, 17.605], [4.97, 2.143, 19.433], [1.085, 0.6, 22.168], [8.922, 2.351, 23.269], [10.217, 4.105, 23.637], [10.171, 2.357, 21.683], [8.863, 4.137, 20.181], [7.777, 7.6, 23.693], [1.086, 7.6, 22.165], [8.921, 9.35, 23.268], [2.526, 7.599, 23.691], [10.17, 9.359, 21.682], [10.169, 5.859, 21.682], [4.27, 8.912, 19.725], [2.097, 7.631, 14.276], [5.352, 9.575, 18.115], [2.047, 6.898, 18.533], [2.198, 5.849, 21.879], [2.37, 0.687, 18.54], [6.335, 7.6, 22.167], [0.923, 0.615, 19.972], [6.335, 0.6, 22.167], [7.049, 1.578, 16.624], [7.448, 5.849, 21.881], [10.217, 7.605, 23.638], [8.818, 7.929, 19.254], [3.671, 2.349, 23.269], [4.921, 2.356, 21.685], [4.966, 4.104, 23.64], [4.967, 0.602, 23.639], [4.919, 5.859, 21.684], [4.85, 6.561, 15.214], [8.227, 5.631, 17.919], [10.128, 2.788, 13.179], [1.818, 2.593, 17.751], [0.411, 1.289, 13.793], [9.53, 0.648, 14.897], [3.648, 3.567, 15.185], [1.071, 4.633, 19.579], [7.93, 0.218, 13.477], [3.04, 2.117, 15.988], [10.174, 4.304, 14.243], [4.348, 1.071, 15.049], [9.442, 5.863, 13.412], [9.852, 7.978, 15.249], [2.915, 5.815, 15.455], [6.671, 6.242, 13.315], [4.478, 2.466, 13.333], [8.671, 7.285, 13.954], [9.189, 3.942, 15.715], [7.572, 6.906, 15.498], [3.611, 7.104, 19.648], [9.003, 0.611, 16.948]]}, "run_times": ["melt and quench of 2 cells with the learned potential PET-MAD, 64 runs (166 atoms): 2,174 to 5,168 s each on 4 vCPUs (AMD EPYC, Intel Xeon).", "r²SCAN relaxation, 128 runs (166 atoms): 127 to 1,199 s each on 16 vCPUs (AMD EPYC, Intel Xeon).", "HSE06 single point, 3 runs (166 atoms): 508 to 997 s each on 16 vCPUs (AMD EPYC, Intel Xeon)."]}